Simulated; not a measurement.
{"title": "I moving from its neighbour to (*Si)₂(*SiI)SiI, on bare Si(100), with buckled dimers (p(2×2)) (after 1 I₂)", "sort": "transfer of an end group", "process": "chemical etching, by neutral molecules or atoms in a vacuum, with no ions, light or solvent", "equation": "(*Si)₂(*SiI)SiI → (*Si)₂SiI₂ + *Si", "notation": "A star marks an atom that is bound to the rest of the solid, a dot a dangling bond, and (g) one molecule or atom in the gas.", "surface": "bare Si(100), with buckled dimers (p(2×2)). The surface had already been through *Si + *Si + I₂(g) → *Si–I + *Si–I. Each earlier step gave the lowest such product that a search found, whatever its barrier.", "series": [{"series": "A surface atom takes a neighbour's end group (the earlier steps: 1 × I₂; the group that moves: I)", "what_changes": "the surface and its site", "here": "bare Si(100), with buckled dimers (p(2×2)); Si"}, {"series": "A surface atom takes a neighbour's end group (the surface: bare Si(100), with buckled dimers (p(2×2)); the earlier steps: 1 × X₂; the group that moves: X; the atom: Si)", "what_changes": "the halogen X", "here": "I"}], "method": {"slab": "The slab was cut from the bulk crystal, with 7 atomic layers and an H-capped back. The lowest 2 layers and their H are held. For this record DFT relaxed all but the 32 held atoms of the slab's 74 (Si₅₆H₁₆I₂), in a periodic cell of 10.87 by 10.87 Å at 90° (1.18 nm²) that is 25 Å high.", "dft": "Plane-wave PAW DFT, with a cutoff of 510 eV (around which the plane waves fade out), a 2×2 mesh of k-points shifted from Γ by 0.5 and 0.5 of a step, Gaussian smearing of 0.01 eV and a dipole correction. Structures were converged on r²SCAN+rVV10's own forces, to 0.03 eV/Å unless a doubt says otherwise, by our optimiser, in which a learned potential only chooses the next point. Each energy is then a single point with a search for lower electronic states, magnetic ones included. The values in HSE06-D3(BJ), rev-vdW-DF2 and RPBE are such single points on r²SCAN+rVV10's structures, and not those methods' own minima or saddles. RPBE has no dispersion term, so can put a state that dispersion binds, as it does a large adsorbed molecule, far too high.", "search": "Paths were searched with the potential PET-MAD (PET-MAD-S 1.6, learned from r²SCAN without spin), with D3(BJ) added. From 2 choices of reacting atoms it relaxed 95 poses with the bonds half made, tried to climb from 4 of them to saddles, and drove the bonds from 26 other starts, and found 8 paths, repeats included. The choices were of these sorts: from the bonded neighbour; from the neighbour, from which it parts. 3 of the lowest paths were then tried in DFT. The record gives the lowest, preferring those without side reactions. Each saddle has a negative curvature in DFT, and was followed down on both sides. A lower path, or another reaction altogether, may exist. Beside those counts, a second search from 22 new starts, with another learned potential, offered DFT no further path. The lowest product was also sought by a second search, from new starts.", "warnings": "The optimiser's points go through the program's interface for dynamics, which can warn of a trajectory's energy whenever the search jumps to an unrelated structure. A real change of electronic state at a given structure shows against its single point, and is then listed as a doubt."}, "known_errors": ["Against seven measured activation energies of eliminations from silanes, halodisilanes and germanes in the gas, r²SCAN+rVV10 with zero-point terms was off by 0.18 eV on average (8%), and missed our mark on the changes between like reactions (0.28 eV off, or about 100% of their mean size). On those molecules ωB97M-V (7%) and CCSD(T) (5%) met our marks. Taking SiF₂, SiCl₂, GeCl₂ or GeBr₂ out of a whole dimer on a perfect (100) terrace needed about twice the energy that their measured desorption temperatures imply (2.1 eV or 93% more, for an assumed prefactor of 10¹⁴ per second), which missed our mark, so a real face probably loses them by another route.", "In a random 44 steps with a whole barrier, a harder search from another seed moved that by a mean 0.04 eV (3%), and lowered no highest saddle by over 0.05 eV, but in two it found only a barrier 0.3 or 0.5 eV (5 or 48%) higher. Of eight with a partial or stray path, it lowered one by 1.05 eV (75% of those barriers' mean). Of 11 with no barrier, it gave a saddle in one. ", "Energies are electronic ones, extrapolated to no smearing, with no zero-point, thermal or entropy terms and no spin–orbit coupling. They hold for this slab and coverage, and the slab's size wasn't varied for this case.", "A surface that earlier steps prepared may not be in its lowest form. "], "doubts": ["The p(2×2) buckling stands in for the real face's closely related c(4×2).", "Some of these results are doubtful; see the notes after them."], "reacting_bonds": {"mechanism_searched": "The reacting Si atom takes I from the Si atom to which it's bonded. The bond between the two is free to part or stay.", "site_and_mechanism": "from the bonded neighbour", "bonds_to_form": ["Si50–I74"], "bonds_to_break": ["Si53–I74"], "bonds_free_to_break_or_stay": ["Si50–Si53"]}, "outcome": "The path reached no stable product. The atoms had to be dragged into the product's bonding, and fell out of it when they were let go. Any saddle among the states only leads to an intermediate on the way. But a separate search did find a product that holds, to which no path is given.", "values": [{"quantity": "barrier", "definition": "The path reached no stable product, so the barrier is unknown.", "eV": null}, {"quantity": "reaction energy to the lowest product found", "definition": "The same equation's energy, to the lowest product of a separate search over sites and conformers, which a learned potential proposed and DFT relaxed. No path to that product was calculated. Its route or site: from the neighbour, from which it parts. In it Si50 is bonded to Si42, Si41, I74 and I73; Si53 is bonded to Si45 and Si44; I74 is bonded to Si50. The lowest product also has Si50–Si53 parted, which its energy includes.", "eV": {"r²SCAN+rVV10": 2.53, "HSE06-D3(BJ)": 2.51, "rev-vdW-DF2": 2.26, "RPBE": 2.52}, "agreement": "The slab's 3 methods with dispersion agree on the sign, and span 0.27 eV, or 11% of r²SCAN+rVV10's value. RPBE, without dispersion, has the same sign as r²SCAN+rVV10."}], "notes": ["No rate is given, since the barrier or the vibrations that were calculated don't support one.", "HSE06-D3(BJ)'s values are less sure, since the program warned of the surface before the step, saddle 1 and saddle 2 (dispersion reference change)."], "states": {"about": "All of these are r²SCAN+rVV10's, unless a key names another method. An atom's number is its place in the cell, and a bonded neighbour is any atom within about 1.3 times the sum of the covalent radii, which at a saddle can be a mere contact. Energies count from the surface before the step, with any arriving gas far away. An imaginary wavenumber is from DFT's curvature along a direction that the optimiser's model gave, so its size is a lower limit. Bader's charges are left out where their basins were doubtful, and on a slab with covalent bonds between like atoms, where their signs can mislead. Löwdin's are on another scale, and are too positive by the electrons that their orbitals miss, as their mean shows. A slab's gap and edges are those of the whole thin slab at its k-points, surface states and underside included, so they aren't the material's own. Those points omit Γ, so they can overstate even the slab's gap, and serve only to compare states. The dipole is the whole cell's, and is positive where its positive end is on top.", "in_order": [{"state": "the surface before the step", "is": "a minimum", "energy_eV": 0.0, "lengths_Å": {"Si50–I74": 4.03, "Si53–I74": 2.46, "Si50–Si53": 2.42}, "bonded_neighbours_Å": {"Si50": "Si41 2.35, Si42 2.35, Si53 2.42, I73 2.47", "Si53": "Si45 2.36, Si44 2.36, Si50 2.42, I74 2.46", "I74": "Si53 2.46"}, "loewdin_charges_e": {"Si50": 0.19, "Si53": 0.17, "I74": -0.07, "mean of all atoms": 0.04}, "gap_eV": {"r²SCAN+rVV10": 0.61, "HSE06-D3(BJ)": 0.97}, "band_edges_from_the_vacuum_eV": {"r²SCAN+rVV10": {"highest_filled": -5.47, "lowest_empty": -4.86}, "HSE06-D3(BJ)": {"highest_filled": -5.67, "lowest_empty": -4.7}}, "dipole_e_Å": -0.3}, {"state": "the path's start", "is": "a minimum", "energy_eV": 0.08, "lengths_Å": {"Si50–I74": 4.07, "Si53–I74": 2.46, "Si50–Si53": 2.42}}, {"state": "saddle 1", "is": "a saddle", "energy_eV": 0.85, "lengths_Å": {"Si50–I74": 4.28, "Si53–I74": 3.16, "Si50–Si53": 2.41}, "angles_deg": {"Si53–I74–Si50": 34, "Si53–Si50–I74": 47}, "imaginary_wavenumber_per_cm": 51, "bonded_neighbours_Å": {"Si50": "Si41 2.35, Si42 2.36, Si53 2.41, I73 2.47", "Si53": "Si45 2.32, Si44 2.35, Si50 2.41", "I74": "Si54 2.66"}, "loewdin_charges_e": {"Si50": 0.18, "Si53": 0.2, "I74": -0.03, "mean of all atoms": 0.04}, "gap_eV": {"r²SCAN+rVV10": 0.41, "HSE06-D3(BJ)": 0.74}, "dipole_e_Å": -0.25, "other_bonds_since_the_reactants": "Si54–I74 formed"}, {"state": "intermediate 1", "is": "a minimum", "energy_eV": 0.5, "lengths_Å": {"Si50–I74": 5.67, "Si53–I74": 4.82, "Si50–Si53": 2.38}, "other_bonds_since_the_reactants": "Si54–I74 formed"}, {"state": "intermediate 2", "is": "a minimum", "energy_eV": 0.47, "lengths_Å": {"Si50–I74": 5.35, "Si53–I74": 4.33, "Si50–Si53": 2.44}, "other_bonds_since_the_reactants": "Si54–I74 formed"}, {"state": "saddle 2", "is": "a saddle", "energy_eV": 0.58, "lengths_Å": {"Si50–I74": 4.69, "Si53–I74": 4.29, "Si50–Si53": 2.44}, "angles_deg": {"Si53–I74–Si50": 31, "Si53–Si50–I74": 65}, "imaginary_wavenumber_per_cm": 40, "bonded_neighbours_Å": {"Si50": "Si42 2.36, Si41 2.36, Si53 2.44, I73 2.50", "Si53": "Si45 2.38, Si44 2.38, Si50 2.44", "I74": "Si54 2.54, Si55 3.12"}, "loewdin_charges_e": {"Si50": 0.19, "Si53": -0.14, "I74": 0.01, "mean of all atoms": 0.04}, "gap_eV": {"r²SCAN+rVV10": 0.63, "HSE06-D3(BJ)": 0.95}, "dipole_e_Å": -0.28, "other_bonds_since_the_reactants": "Si54–I74 and Si55–I74 formed"}, {"state": "intermediate 3", "is": "a minimum", "energy_eV": 0.53, "lengths_Å": {"Si50–I74": 4.48, "Si53–I74": 4.35, "Si50–Si53": 2.44}, "other_bonds_since_the_reactants": "Si54–I74 and Si55–I74 formed"}, {"state": "the path's end", "is": "no minimum, but the point to which the atoms were dragged", "energy_eV": 1.42, "lengths_Å": {"Si50–I74": 3.07, "Si53–I74": 3.95, "Si50–Si53": 2.53}, "other_bonds_since_the_reactants": "Si55–I74 formed"}]}, "structures": {"about": "Positions in Å of the reacting groups and the atoms that hold them, with the vacuum along +z. The minima and saddles are r²SCAN+rVV10's. The slab is periodic in its plane, so two bonded atoms may be printed a cell apart.", "the path's start": "Si41 4.17 6.75 13.69; Si42 6.92 9.47 13.75; Si44 6.66 4.12 13.75; Si45 9.41 6.83 13.71; Si50 5.95 7.67 14.92; Si53 7.62 5.92 14.93; Si54 10.08 8.93 14.49; Si55 8.54 10.49 15.15; I73 5.20 8.30 17.19; I74 8.34 5.27 17.19", "saddle 1": "Si41 4.16 6.78 13.73; Si42 6.96 9.54 13.72; Si44 6.70 4.05 13.84; Si45 9.41 6.93 13.44; Si50 5.97 7.73 14.88; Si53 7.66 6.04 14.66; Si54 10.04 8.71 14.83; Si55 8.50 10.50 15.25; I73 5.37 8.23 17.22; I74 9.70 7.04 16.86", "saddle 2": "Si41 4.15 6.67 13.76; Si42 6.77 9.38 13.67; Si44 6.84 4.29 13.81; Si45 9.32 6.75 13.76; Si50 5.99 7.56 14.95; Si53 7.74 5.89 15.33; Si54 10.30 8.66 14.71; Si55 8.72 10.33 14.46; I73 5.12 8.55 17.06; I74 9.81 9.18 17.15"}, "notes_on_the_results": {"doubts": ["The program warned of the lowest product in HSE06-D3(BJ) (dispersion reference change)."]}, "run_times": ["search for the lowest product with the learned potential PET-MAD and D3(BJ), 2 runs (74 atoms): 205 to 208 s each on 16 vCPUs (AMD EPYC).", "r²SCAN+rVV10 relaxation, with the learned potential PET-MAD choosing the steps, 9 runs (72 to 74 atoms): 41 to 190 s each on 16 vCPUs (AMD EPYC, Intel Xeon).", "r²SCAN+rVV10 single point, with a search for lower electronic states, 16 runs (72 to 74 atoms): 57 to 1,341 s each on 16 vCPUs (AMD EPYC, Intel Xeon).", "r²SCAN+rVV10 relaxation of a molecule in the DFT code, with the learned potential PET-MAD choosing the steps (2 atoms): 13 s on 8 vCPUs (AMD EPYC).", "r²SCAN+rVV10 single point of a molecule in the DFT code, with a search for lower electronic states (2 atoms): 11 s on 8 vCPUs (AMD EPYC).", "relaxations with the learned potential PET-MAD and D3(BJ) (74 atoms): 177 s on 8 vCPUs (AMD EPYC).", "search for the step's paths with the learned potential PET-MAD and D3(BJ) (74 atoms): 4,239 s on 16 vCPUs (AMD EPYC).", "starts for a second search with the learned potential PET-MAD and D3(BJ) (74 atoms): 183 s on 8 vCPUs (Intel Xeon).", "searches for saddles and their ends with a learned potential, and not DFT (74 atoms): 18 s on one shared H100.", "r²SCAN+rVV10 search for saddles and their ends in the DFT code, with the learned potential PET-MAD choosing the steps (74 atoms): 1,985 s on 16 vCPUs (AMD EPYC).", "first guesses at the step's saddles with the learned potential PET-MAD and D3(BJ) (74 atoms): 180 s on 16 vCPUs (Intel Xeon).", "relaxations with a learned potential, and not DFT (74 atoms): 23 s on one shared H100.", "checks of the proposed structures with the learned potential PET-MAD and D3(BJ) (74 atoms): 25 s on 8 vCPUs (AMD EPYC).", "rev-vdW-DF2 single point, with a search for lower electronic states, 2 runs (74 atoms): 82 to 109 s each on 16 vCPUs (AMD EPYC).", "RPBE single point, with a search for lower electronic states, 2 runs (74 atoms): 53 to 78 s each on 16 vCPUs (AMD EPYC, Intel Xeon Platinum 8488C).", "HSE06-D3(BJ) single point, with a search for lower electronic states (74 atoms): 249 s on 16 vCPUs (AMD EPYC).", "HSE06-D3(BJ) single point, with a search for lower electronic states (74 atoms): 18 s on one H200.", "rev-vdW-DF2 single points on 2 structures in the DFT code, with a search for lower electronic states (74 atoms): 86 s on 16 vCPUs (AMD EPYC).", "RPBE single points on 2 structures in the DFT code, with a search for lower electronic states (74 atoms): 175 s on 16 vCPUs (Intel Xeon).", "HSE06-D3(BJ) single points on 2 structures in the DFT code, with a search for lower electronic states (74 atoms): 26 s on one H200.", "r²SCAN+rVV10 force constants by finite differences in the DFT code, 3 runs (74 atoms): 375 to 455 s each on 16 vCPUs (AMD EPYC, Intel Xeon)."]}